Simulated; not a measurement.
{"conductor": "Rh (fcc)", "space_group": "Fm-3m (225)", "shape": "a free-standing (110) film", "atoms_in_the_bare_cut's_repeat": "Rh3", "nominal_thickness_nm_at_r²SCAN's_lattice": 0.4, "series": ["The (110) films of Rh (fcc)"], "about": "The ballistic conductance counts the channels that are open along the current, with the atoms at rest. It's the most that this perfect periodic structure could pass, with ideal contacts, and isn't a resistivity: a real line conducts far less once it's longer than a mean free path, and roughness can scatter its surface's states most.", "method": "Plane-wave PAW DFT in VASP, in r²SCAN, PBEsol, RPBE and PBEsol+SOC, at 450 eV, with the datasets Rh_pv, about 15 Å of vacuum and no dipole correction. The structure is r²SCAN's, and in PBEsol and RPBE it's scaled evenly to that method's own bulk volume, without being relaxed again. PBEsol+SOC adds spin–orbit coupling to PBEsol's converged potential from a run with no spin, without further self-consistency. The self-consistent run, which gives the work function, has a Gaussian smearing of 0.06 eV, and k-points that span 60 Å or more. In its fixed potential we took the bands and their slopes at 1804 k-points in r²SCAN, on a mesh that is 3 times as fine near the Fermi level. Our own script then continued each level linearly across its cell of that mesh, found the chemical potential at 300 K, and averaged the number of open channels over the electrons' energies. The bulk's values are calculated likewise, along the same direction. The nominal thickness is that of a layer that holds the conductor's atoms at the bulk's mean volume for an atom. The excess energy is at 0 K, over as much of the bulk crystal as its atoms make. 1 fΩ m² is 10⁻¹⁵ Ω m², and one quantum is 77.5 µS.", "structure_found_by": "It's a flat cut through the crystal. It keeps r²SCAN's bulk lattice along its plane, in the shortest repeat. PBEsol relaxed all its atoms, both as cut and from a shaken start with no symmetry. The shaken one ended no lower, to within 4 meV, so r²SCAN then relaxed the other. Longer repeats and other packings weren't searched, so it needn't be the lowest form, and a real film might reconstruct or break up. r²SCAN's relaxation has 0.1 eV of smearing, and k-points that span 40 Å or more. With those it also tried a start with parallel moments and one with mixed signs, and larger moments where a start didn't settle. The cell is 0.015 eV lower with moments, so it was relaxed again with them, and the other methods start from those. Each method's final run also started from larger moments, whose state is taken, with no further relaxation, if it's over 3 meV lower. Another magnetic order may be lower still.", "tests": "Our sums gave free electrons' exact conductance within 1% in one, two and three dimensions, but they can miscount at a node or a small gap, usually upwards, unless the mesh there is very fine. Several metals' bulk conductances are within about 1% of those that a second code, our DFT code, gave by another method, and CoSi's and CuAl2's within 3%. A finer mesh moved most tested bulks' by at most about 1%. In seven films, of Cu, Ru, Mo, NiAl, MoP, CoSi and NbAs, a cutoff of 600 eV, 5 Å more vacuum, denser k-points or a finer mesh for the bands moved r²SCAN's conductance by at most 1.1%, its excess energy by 0.4% and its work function by 0.03 eV (0.7%). ", "lab_check": "The conductance hasn't been checked against measurements. The work functions missed our check, on 24 clean faces of ten elements, in films of 1.5 nm or more, against Derry, Kern and Worth's recommended values (as arXiv:1902.07811 quotes them). On average r²SCAN's were 0.28 eV (5.9%) off, PBEsol's 0.20 eV (4.2%) and RPBE's 0.41 eV (8.7%), mostly too low, where our mark was 5%. Their changes between faces were 38 to 43% off, against a mark of 35%, though about 89% had the right sign.", "doubts": ["Some of these results are doubtful; see the notes after them."], "results": {"r²SCAN": {"ballistic_conductance_along": {"[1-10]": {"in_quanta_of_2e2_over_h_per_nm_of_width": 10.0, "per_area_of_the_cross_section_per_fOhm_m2": 1.93, "the_bulk's_per_fOhm_m2": 2.31, "over_the_bulk's": 0.833, "quanta_with_the_chemical_potential_shifted_by_eV": {"-0.2": 9.28, "-0.1": 9.95, "+0.1": 9.44, "+0.2": 9.49}, "percent_in_the_up_spin": 53, "conductivity_over_the_bulk's_if_all_states_had_one_lifetime": 0.71}, "[001]": {"in_quanta_of_2e2_over_h_per_nm_of_width": 7.94, "per_area_of_the_cross_section_per_fOhm_m2": 1.52, "the_bulk's_per_fOhm_m2": 2.38, "over_the_bulk's": 0.641, "quanta_with_the_chemical_potential_shifted_by_eV": {"-0.2": 7.26, "-0.1": 7.98, "+0.1": 7.64, "+0.2": 7.89}, "percent_in_the_up_spin": 59, "conductivity_over_the_bulk's_if_all_states_had_one_lifetime": 0.394}}, "density_of_states_at_the_chemical_potential_per_eV_and_atom_of_the_conductor": 1.57, "the_bulk's_density_of_states": 1.23, "work_function_eV": 4.29, "excess_energy_eV_per_atom": 1.078, "excess_energy_per_nominal_surface_J_m2": 2.53, "moments_in_the_atoms'_spheres_muB": {"least": 0.22, "most": 0.38, "sum": 0.82}}, "PBEsol": {"lengths_scaled_by": 0.9935, "ballistic_conductance_along": {"[1-10]": {"in_quanta_of_2e2_over_h_per_nm_of_width": 9.3, "per_area_of_the_cross_section_per_fOhm_m2": 1.8, "the_bulk's_per_fOhm_m2": 2.33, "over_the_bulk's": 0.772, "quanta_with_the_chemical_potential_shifted_by_eV": {"-0.2": 9.99, "-0.1": 9.32, "+0.1": 10.7, "+0.2": 12.2}, "percent_in_the_up_spin": 52, "conductivity_over_the_bulk's_if_all_states_had_one_lifetime": 0.592}, "[001]": {"in_quanta_of_2e2_over_h_per_nm_of_width": 7.51, "per_area_of_the_cross_section_per_fOhm_m2": 1.45, "the_bulk's_per_fOhm_m2": 2.39, "over_the_bulk's": 0.607, "quanta_with_the_chemical_potential_shifted_by_eV": {"-0.2": 6.79, "-0.1": 6.5, "+0.1": 9.61, "+0.2": 10.7}, "percent_in_the_up_spin": 55, "conductivity_over_the_bulk's_if_all_states_had_one_lifetime": 0.313}}, "density_of_states_at_the_chemical_potential_per_eV_and_atom_of_the_conductor": 2.25, "the_bulk's_density_of_states": 1.24, "work_function_eV": 4.49, "excess_energy_eV_per_atom": 1.182, "excess_energy_per_nominal_surface_J_m2": 2.81, "moments_in_the_atoms'_spheres_muB": {"least": 0.07, "most": 0.09, "sum": 0.23}}, "RPBE": {"lengths_scaled_by": 1.0128, "ballistic_conductance_along": {"[1-10]": {"in_quanta_of_2e2_over_h_per_nm_of_width": 8.9, "per_area_of_the_cross_section_per_fOhm_m2": 1.69, "the_bulk's_per_fOhm_m2": 2.26, "over_the_bulk's": 0.746, "quanta_with_the_chemical_potential_shifted_by_eV": {"-0.2": 9.85, "-0.1": 9.41, "+0.1": 9.86, "+0.2": 11.6}, "percent_in_the_up_spin": 54, "conductivity_over_the_bulk's_if_all_states_had_one_lifetime": 0.615}, "[001]": {"in_quanta_of_2e2_over_h_per_nm_of_width": 7.09, "per_area_of_the_cross_section_per_fOhm_m2": 1.34, "the_bulk's_per_fOhm_m2": 2.33, "over_the_bulk's": 0.577, "quanta_with_the_chemical_potential_shifted_by_eV": {"-0.2": 6.84, "-0.1": 6.75, "+0.1": 8.58, "+0.2": 10.1}, "percent_in_the_up_spin": 59, "conductivity_over_the_bulk's_if_all_states_had_one_lifetime": 0.315}}, "density_of_states_at_the_chemical_potential_per_eV_and_atom_of_the_conductor": 2.13, "the_bulk's_density_of_states": 1.38, "work_function_eV": 4.19, "excess_energy_eV_per_atom": 0.908, "excess_energy_per_nominal_surface_J_m2": 2.08, "moments_in_the_atoms'_spheres_muB": {"least": 0.13, "most": 0.18, "sum": 0.44}}, "PBEsol+SOC": {"lengths_scaled_by": 0.9935, "ballistic_conductance_along": {"[1-10]": {"in_quanta_of_2e2_over_h_per_nm_of_width": 8.56, "per_area_of_the_cross_section_per_fOhm_m2": 1.65, "the_bulk's_per_fOhm_m2": 2.28, "over_the_bulk's": 0.725, "quanta_with_the_chemical_potential_shifted_by_eV": {"-0.2": 9.92, "-0.1": 9.09, "+0.1": 10.2, "+0.2": 11.1}, "conductivity_over_the_bulk's_if_all_states_had_one_lifetime": 0.478}, "[001]": {"in_quanta_of_2e2_over_h_per_nm_of_width": 6.41, "per_area_of_the_cross_section_per_fOhm_m2": 1.24, "the_bulk's_per_fOhm_m2": 2.35, "over_the_bulk's": 0.528, "quanta_with_the_chemical_potential_shifted_by_eV": {"-0.2": 6.55, "-0.1": 5.87, "+0.1": 7.78, "+0.2": 8.01}, "conductivity_over_the_bulk's_if_all_states_had_one_lifetime": 0.225}}, "density_of_states_at_the_chemical_potential_per_eV_and_atom_of_the_conductor": 2.25, "the_bulk's_density_of_states": 1.24}}, "agreement_on_the_conductance_per_area": {"[1-10]": {"range_across_methods_as_percent_of_their_mean": 15, "it_is": "below the bulk's in every method"}, "[001]": {"range_across_methods_as_percent_of_their_mean": 21, "it_is": "below the bulk's in every method"}}, "inside_the_film": {"about": "In r²SCAN. The shares of the conductance along [1-10] weigh each state by its projections on the atoms' spheres, which favour d orbitals.", "layers": 3, "spacings_of_the_top_layers_in_the_bulk_and_here_A": [[1.345, 1.226], [1.345, 1.226]], "percent_of_the_conductance_by_layer_from_the_top": [["Rh", 31.2], ["Rh", 37.6], ["Rh", 31.2]]}, "structure_in_r²SCAN": {"repeat_A": [[2.6902, 0.0, 0.0], [0.0, 3.8045, 0.0]], "currents'_directions": {"[1-10]": [1.0, 0.0, 0.0], "[001]": [0.0, 1.0, 0.0]}, "atoms_A": [["Rh", 0.0, 0.0, 7.624], ["Rh", 1.345, 1.902, 8.85], ["Rh", 0.0, 0.0, 10.076]], "their_moments_muB": [0.2, 0.33, 0.2]}, "notes_on_the_results": {"doubts": ["It has moments in r²SCAN, unlike the bulk in these runs. r²SCAN tends to overestimate a metal's moments, so they may be too large or spurious.", "The methods differ by over half on the largest moment, which is part of their spread.", "PBEsol's state has some spin, which PBEsol+SOC leaves out, so their difference needn't have the size, or even the sign, of spin–orbit coupling's own effect."]}, "run_times": ["r²SCAN relaxation of a bulk crystal, in VASP, 2 runs (1 atoms): 15 to 30 s each on 16 vCPUs (AMD EPYC).", "r²SCAN bands of a bulk crystal, in VASP (1 atoms): 231 s on 16 vCPUs (Intel Xeon).", "PBEsol relaxation of a bulk crystal, in VASP, 2 runs (1 atoms): 5 to 12 s each on 16 vCPUs (AMD EPYC).", "PBEsol bands of a bulk crystal, in VASP (1 atoms): 99 s on 16 vCPUs (AMD EPYC).", "RPBE relaxation of a bulk crystal, in VASP, 2 runs (1 atoms): 14 to 16 s each on 16 vCPUs (AMD EPYC).", "RPBE bands of a bulk crystal, in VASP (1 atoms): 103 s on 16 vCPUs (AMD EPYC).", "PBEsol bands with spin–orbit coupling of a bulk crystal, in VASP (1 atoms): 323 s on 16 vCPUs (AMD EPYC).", "PBEsol relaxation of a film, in VASP, 2 runs (3 atoms): 30 to 125 s each on 16 vCPUs (AMD EPYC, Intel Xeon).", "r²SCAN relaxation of a film, in VASP, 2 runs (3 atoms): 88 to 176 s each on 16 vCPUs (AMD EPYC, Intel Xeon).", "r²SCAN single point of a film, in VASP, 4 runs (3 atoms): 155 to 1,115 s each on 16 vCPUs (AMD EPYC, Intel Xeon).", "r²SCAN bands of a film, in VASP (3 atoms): 2,891 s on 16 vCPUs (AMD EPYC).", "r²SCAN single point of a bulk crystal, in VASP (1 atoms): 80 s on 16 vCPUs (AMD EPYC).", "PBEsol bands of a film, in VASP (3 atoms): 1,032 s on 16 vCPUs (AMD EPYC).", "PBEsol single point of a film, in VASP (3 atoms): 184 s on 16 vCPUs (AMD EPYC).", "PBEsol single point of a bulk crystal, in VASP (1 atoms): 42 s on 16 vCPUs (Intel Xeon).", "RPBE bands of a film, in VASP (3 atoms): 912 s on 16 vCPUs (Intel Xeon).", "RPBE single point of a film, in VASP (3 atoms): 196 s on 16 vCPUs (AMD EPYC).", "RPBE single point of a bulk crystal, in VASP (1 atoms): 30 s on 16 vCPUs (AMD EPYC).", "PBEsol bands with spin–orbit coupling of a film, in VASP (3 atoms): 2,595 s on 16 vCPUs (AMD EPYC)."]}